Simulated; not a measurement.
{"molecule": "TiCl3(OtBu)", "what": "The cross section and rate for the ionisation of (tert-butoxo)trichlorotitanium by electrons, with its polarisability, in the gas", "formula": "C4H9Cl3OTi", "ligands": {"OtBu": "tert-butoxo"}, "about": "Each species is calculated as one molecule in vacuum, in its lowest form found. Molecules are chosen to fill series, and some have never been made.", "series": ["The ions of MCl3(OtBu), in the gas", "The ions of TiCl3X, in the gas", "The ions of TiClₙ(OtBu), in the gas", "The ions of TiCl₄₋ₙ(OtBu)ₙ, in the gas"], "method": {"structure": "The lowest form found of the neutral, a singlet, from starts that the learned potential OrbMol-v2 proposed. It was relaxed in ωB97X-D3(BJ), in PySCF.", "cross_section": "The binary-encounter-Bethe (BEB) model of Kim and Rudd (Phys. Rev. A 50, 3954), a formula with no fitted constant, on the binding and kinetic energies of Hartree–Fock orbitals from PySCF 2.15.1. Those are in def2-TZVP. The level with the largest share (82%) of the orbital that ωB97X-D3(BJ)'s ion lacks is moved to ωB97M-V's vertical ionisation energy, as is any that lies above that, and the others keep Hartree–Fock's energies, which are often too deep. The rates depend strongly on those levels, so they're rougher than the peak. It's the total over all the ions that a collision gives, but leaves out excitation followed by autoionisation. Orbitals of like energies are listed together. Atoms beyond Ne have that basis uncontracted, and SBKJC core potentials, after Huo and Kim (Chem. Phys. Lett. 319, 576). Ionisation from those cores is left out.", "on_G₀W₀'s_levels": "The same sum, on ωB97X-D3(BJ)'s orbitals in that basis, with their binding energies from PySCF's G₀W₀ (density-fitted, by analytic continuation), and with no level moved. Each estimates a band of the photoelectron spectrum, without spin–orbit coupling, though beyond about 20 eV a real band often breaks up into satellites. Levels that DFT puts deeper than 40 eV only keep DFT's energies, and are marked so. A level's make-up is Löwdin's, in the free atoms' orbitals.", "dipole_and_polarisability": "ωB97M-V without its VV10 term, in PySCF, with all electrons in x2c-TZVPPall and diffuse functions. The polarisability is the electronic part alone, from the dipole in small static fields."}, "checks_against_measurements": ["On 1 measured peak cross section of a transition metal's compound, BEB on Hartree–Fock's levels is off by 0.30 Å² (2.0%), but that is too few to judge. BEB on G₀W₀'s levels is off by 9.7%.", "The rates, and the cross sections away from the peak, aren't checked.", "On 23 measured first photoelectron bands of transition metals' compounds (mostly closed shells), G₀W₀ is off by a mean of 0.25 eV (2.6%) and at most 0.7 eV, which passes the limit of 5% that was set beforehand. Their deeper levels aren't checked.", "On 16 measured polarisabilities (of hydrides, halides, three metallocenes and OsO4), ωB97M-V is off by a mean of 0.31 Å³ (3.6%), which passes the limit of 6% that was set beforehand, as do its trends. It had no case like this one, so this counts as unchecked."], "vertical_ionisation_energy_eV": {"ωB97M-V": 10.93, "PBE0-D3(BJ)": 10.47, "r²SCAN-D4": 10.12, "B2GP-PLYP-D3(BJ)": 10.96}, "Hartree–Fock_orbitals_[binding_eV,kinetic_eV,electrons]": [[12.2, 24.1, 2], [12.3, 33.6, 4, "moved to the ionisation energy"], [13.2, 32.5, 4], [13.3, 22.6, 2], [13.5, 25.5, 4], [14.2, 32.0, 4], [14.6, 27.9, 4], [14.7, 35.5, 4], [15.2, 38.1, 2], [15.9, 32.5, 4], [17.7, 35.3, 4], [18.3, 38.2, 2], [21.7, 48.0, 2], [26.1, 35.0, 4], [29.2, 16.5, 4], [29.5, 26.5, 2], [29.6, 31.6, 2], [37.1, 71.7, 2], [54.5, 66.3, 6], [84.9, 37.7, 2], [306.4, 435.9, 8], [560.5, 794.3, 2]], "BEB_cross_section_Å²": {"12 eV": 0.222, "15 eV": 1.86, "20 eV": 7.11, "30 eV": 14.7, "50 eV": 21.4, "70 eV": 23.0, "100 eV": 22.6, "200 eV": 18.1, "500 eV": 10.7, "1000 eV": 6.5}, "its_peak": {"eV": 78, "Å²": 23.0}, "BEB_rate_coefficient_for_Maxwellian_electrons_m³_per_s": {"kT = 2 eV": {"value": 2.8e-16, "with_the_methods'_highest_and_lowest_ionisation_energies": [2.7e-16, 3.6e-16]}, "kT = 3 eV": {"value": 3e-15, "with_the_methods'_highest_and_lowest_ionisation_energies": [3e-15, 3.5e-15]}, "kT = 5 eV": {"value": 2.4e-14, "with_the_methods'_highest_and_lowest_ionisation_energies": [2.4e-14, 2.6e-14]}, "kT = 10 eV": {"value": 1.4e-13, "with_the_methods'_highest_and_lowest_ionisation_energies": [1.4e-13, 1.5e-13]}}, "on_G₀W₀'s_levels": {"G₀W₀_levels_[binding_eV,kinetic_eV,electrons,make-up]": [[11.2, 36.7, 4, "65% Cl 3p, 21% O 2p"], [11.3, 24.5, 2, "100% Cl 3p"], [12.1, 32.1, 4, "56% Cl 3p, 23% C 2p"], [12.2, 23.6, 2, "90% Cl 3p"], [12.5, 28.7, 4, "62% Cl 3p"], [12.9, 35.0, 4, "72% Cl 3p"], [13.3, 27.0, 2, "81% Cl 3p"], [13.5, 38.2, 4, "36% C 2p, 26% H 1s"], [13.8, 30.0, 2, "56% C 2p, 40% H 1s"], [14.2, 40.7, 2, "46% C 2p, 28% H 1s"], [14.8, 32.4, 4, "50% C 2p, 28% H 1s"], [16.2, 33.7, 4, "56% C 2p"], [16.8, 38.3, 2, "53% C 2p"], [19.3, 50.5, 2, "29% O 2p, 21% C 2s"], [23.2, 35.9, 4, "47% C 2s, 31% H 1s"], [24.2, 16.8, 4, "93% Cl 3s"], [24.9, 26.1, 2, "58% Cl 3s"], [25.4, 34.5, 2, "35% C 2s, 28% Cl 3s"], [31.1, 70.8, 2, "61% O 2s"], [46.5, 65.1, 6, "97% Ti 3p", "DFT's"], [71.8, 37.0, 2, "97% Ti 3s", "DFT's"], [280.5, 435.5, 8, "99% C 1s", "DFT's"], [524.3, 793.7, 2, "100% O 1s", "DFT's"]], "BEB_cross_section_Å²": {"12 eV": 0.224, "15 eV": 3.04, "20 eV": 9.16, "30 eV": 17.7, "50 eV": 24.7, "70 eV": 26.2, "100 eV": 25.5, "200 eV": 20.3, "500 eV": 11.9, "1000 eV": 7.19}, "its_peak": {"eV": 74, "Å²": 26.2}, "BEB_rate_coefficient_for_Maxwellian_electrons_m³_per_s": {"kT = 2 eV": 4e-16, "kT = 3 eV": 4.1e-15, "kT = 5 eV": 3.1e-14, "kT = 10 eV": 1.7e-13}, "agreement": "Its first level, at 11.21 eV, is 2% above ωB97M-V's vertical ionisation energy without its spin–orbit shift. Its peak is 14% above that on Hartree–Fock's levels, and its rate at kT = 3 eV is 37% above theirs."}, "in_ωB97M-V": {"dipole_moment_D": 4.41, "mean_polarisability_Å³": 20.0}, "atoms_in_ωB97X-D3(BJ)_Å": "Ti 0.000 0.000 0.000; Cl -1.232 0.665 -1.682; Cl -0.107 1.436 1.650; Cl 2.069 -0.285 -0.655; C -1.959 -2.842 1.956; C -1.159 -2.832 0.658; C 0.025 -3.794 0.706; C -2.044 -3.073 -0.562; O -0.608 -1.506 0.521; H -2.773 -2.103 1.913; H -2.398 -3.838 2.120; H -1.310 -2.599 2.811; H 0.673 -3.565 1.565; H -0.335 -4.829 0.804; H 0.622 -3.715 -0.215; H -2.501 -4.072 -0.503; H -2.846 -2.321 -0.612; H -1.451 -3.012 -1.487", "run_times": ["ωB97X-D3(BJ) relaxations of a neutral species, with its vibrations, and its single points in four functionals and with spin–orbit coupling, and its ions at that structure, its Hartree–Fock orbitals and its dipole in small fields, in PySCF (18 atoms): 3,102 s on 8 vCPUs (AMD EPYC).", "ωB97X-D3(BJ) single points of a neutral and its cation, with the neutral's Hartree–Fock orbitals and G0W0 levels, in PySCF (18 atoms): 356 s on 8 vCPUs (AMD EPYC)."]}